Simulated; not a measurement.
{"formula": "Hf2Fe3Si", "space_group": "P6_3/mmc", "property": "optical response and colour of a metal", "method": {"name": "r²SCAN", "program": "dft", "known_error": "In our tests on 21 metals, its reflectance near 633 nm missed the measured one by 4 percentage points in the median, but by 19 to 28 in copper, TiN and AuAl₂, and in an earlier test by 38 in VN."}, "notes": ["The spectrum is that of independent particles, without local fields or spin–orbit coupling. The free electrons' damping isn't calculated, but taken as 0.1 eV. The transitions between bands are smeared by 0.1 eV, and their lifetimes, which would smooth peaks and dips, are left out.", "A reflectance is a flat surface's at normal incidence, and the colour is that of its mirror reflection in daylight. They and ε are means over polarisations. The film is free-standing and has that mean ε, and the sunlight is AM1.5G. The sphere is far smaller than the wavelength, and a value for a range is a mean over photon energy.", "These are the figures of the magnetic order that is given, and can change much with that order. The plasma energy and colour can be far off if the moments are false.", "The lowest plasmon is taken as the first energy at which ε₁ rises through zero with an ε₂ under 2, or under 5 if that zero is sharp. The strongest peak of energy loss can lie far higher. Over 8 eV ε₁ often grazes zero, so the plasmon can be many eV wide, and another zero could have counted. Its energy hasn't been tested against measurement.", "The remaining notes are on the crystal's structure and ground state.", "r²SCAN can give a metal moments that are too large, or that the real one lacks, and can choose the wrong order."], "values": {"unscreened_plasma_energy_of_free_electrons_eV": 3.13, "least_unscreened_plasma_energy_over_polarisations_eV": 2.42, "polarisation_of_plasmon_and_onset": "along c", "lowest_plasmon_eV": 19.03, "interband_onset_eV": null, "reflectance_percent": {"450 nm": 55, "550 nm": 56, "633 nm": 58, "650 nm": 58}, "permittivity_at_633_nm": {"ε1": 0.98, "ε2": 25}, "interband_ε2": {"0.5 eV": 55, "0.75 eV": 43, "1 eV": 41, "1.25 eV": 35, "1.5 eV": 35, "2 eV": 25, "3 eV": 17, "5 eV": 7.8}, "colour_CIELAB": {"L*": 79, "a*": 2, "b*": 1, "C*": 2}, "sunlight_absorbed_by_an_opaque_piece_percent": 41, "daylight_through_a_10_nm_film_percent": 19, "width_of_hyperbolic_range_eV": 0.0, "absorption_of_a_small_sphere_in_water_um2_per_um3": {"400 to 700 nm": 12, "700 to 1350 nm": 3.7}, "mean_interband_ε2_from_800_to_2500_nm": 41}, "structure": {"cell": {"a": 4.936, "c": 8.052}, "sites": [["Hf", "4f", "1/3", "2/3", 0.0636], ["Fe", "6h", 0.8303, 0.6606, 0.25], ["Si", "2a", 0, 0, 0]], "relaxed_in": "r²SCAN", "starting_structure": "a calculated one from the Materials Project"}, "ground_state": {"method": "r²SCAN", "program": "dft", "energy_above_hull_meV_per_atom": 0, "magnetic_order": "ferromagnetic"}, "notes_on_the_results": {"notes": ["The free electrons' plasma energy is 3.13 eV (2.4 across c and 4.2 along c). The plasmon is given for light polarised along c, where the crystal conducts best. That polarisation's ε₁ first rises through zero at 0.48 eV, but with an ε₂ of 78 that is too damped to count as a plasmon. The lowest zero that is sharp, or has little loss, is the plasmon at 19.03 eV.", "For light polarised along c, the ε₂ of the transitions between bands is already over 1 at 0.3 eV, the lowest energy that is looked at, so no onset is given. A clear window, in which it stays under 1 just above the plasmon, is looked for only where the plasmon lies under 5 eV.", "At 633 nm, by axis, ε is 4.3 + 28i across c and −5.7 + 21i along c. Depending on the polarisation, it reflects 57% across c and 60% along c, a contrast of 4 points by the unrounded values.", "The absorption of a small sphere of it in water has no strong, clear peak between 0.5 and 5 eV, but rises to 56 μm² per μm³ by 5 eV. The sphere's plasmon needs ε₁ near −3.5 and a small ε₂.", "From 0.94 eV to 2.32 eV, ε₁ is negative for one polarisation and positive for another, and that is the widest of several such stretches. But to count as hyperbolic it has to be larger in size than ε₂ in both, and no such range is 0.05 eV wide. Within that stretch it comes nearest at 1.51 eV, where ε is 11 + 36i across c and −9.9 + 32i along c."]}, "run_times": {"this_property": ["r²SCAN single point with independent-particle optics (12 atoms, 600 k-points, 215 bands, k·p interpolation between the k-points, spin-polarised): 88 s on 16 vCPUs (AMD EPYC)."]}}